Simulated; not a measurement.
{"formula": "Bi2MnPdO6", "space_group": "R3", "property": "electronic permittivity and Born charges", "method": {"name": "HSE06 perturbation theory, with the ions held, on the structure from r²SCAN+U (U = 1.7 eV on Mn), in its magnetic order and averaged over that order's domains", "program": "dft", "known_error": "In our tests of HSE06 on 15 magnetic insulators, beside four in which it gave no value or didn't finish, the electronic permittivity was typically 6% from the measured one, and no crystal's mean error was much over 10%, except in two compounds of Eu, whose values were 20 and 51% too high."}, "notes": ["The indices and the reflectance, at normal incidence, hold well below the gap and above the vibrations, and the polarisability is by Clausius and Mossotti's relation. A single permittivity is a mean over directions, and the single index and the reflectance follow from the mean electronic permittivity. The principal indices are listed lowest first, and the birefringence is their spread.", "Tensors have x along a and y in the plane of a and b, and a Born tensor is that of the atom at its site's listed position, with a row for each direction of the field. An element's sites are numbered in the structure's order.", "The structure's stability wasn't tested in HSE06.", "The values leave out spin–orbit coupling.", "The remaining notes are on the crystal's structure and ground state.", "In our tests on oxides, the gap in r²SCAN with a U missed measured ones by 0.5 eV on average, and was about as often too wide as too narrow.", "r²SCAN+U can choose the wrong magnetic order, or give one to a crystal that really has none."], "caution": "Some of these results are doubtful; see the notes after them.", "values": {"electronic_permittivity": 10.7, "refractive_index": 3.27, "principal_refractive_indices": [3.196, 3.304, 3.304], "birefringence": 0.108, "reflectance_below_the_gap": 0.282, "electronic_polarisability_Å3_per_formula_unit": 23.5, "electronic_permittivity_tensor": [[10.9, 0, 0], [0, 10.9, 0], [0, 0, 10.2]], "born_charges_e": [{"site": "Bi1", "mean": 4.6, "tensor": [[5.34, 0.46, 0], [-0.46, 5.34, 0], [0, 0, 3.12]]}, {"site": "Bi2", "mean": 4.7, "tensor": [[4.29, 0.02, 0], [-0.02, 4.29, 0], [0, 0, 5.53]]}, {"site": "Mn", "mean": 2.8, "tensor": [[2.82, 0.51, 0], [-0.51, 2.82, 0], [0, 0, 2.76]]}, {"site": "Pd", "mean": 3.06, "tensor": [[3.14, 0.71, 0], [-0.71, 3.14, 0], [0, 0, 2.92]]}, {"site": "O1", "mean": -2.63, "tensor": [[-2.45, -0.09, 0.69], [0.5, -3.28, 0.09], [1.28, -0.67, -2.16]]}, {"site": "O2", "mean": -2.43, "tensor": [[-2.93, -0.65, -0.05], [-0.1, -1.73, 0.7], [0.04, 0.01, -2.62]]}]}, "structure": {"cell": {"a": 5.662, "c": 13.944}, "sites": [["Bi", "3a", 0, 0, 0], ["Bi", "3a", 0, 0, 0.496], ["Mn", "3a", 0, 0, 0.2206], ["Pd", "3a", 0, 0, 0.7131], ["O", "9b", 0.0994, 0.3532, 0.7863], ["O", "9b", 0.1031, 0.7436, 0.2876]], "relaxed_in": "r²SCAN+U (U = 1.7 eV on Mn)", "starting_structure": "a calculated one from the Alexandria database"}, "ground_state": {"method": "r²SCAN+U", "program": "dft", "energy_above_hull_meV_per_atom": 108, "magnetic_order": "antiferromagnetic"}, "notes_on_the_results": {"notes": ["Where the gap without exact exchange is narrow or closed, as it is here, HSE06's electronic permittivity can be far off. In our test on PbS, as HSE06 relaxed it, it was 24% too low."]}, "run_times": {"this_property": ["HSE06 single point (20 atoms, 32 k-points, spin-polarised): 2.1 min on 16 vCPUs (Intel Xeon).", "HSE06 DFPT permittivity and Born charges with their ground state (20 atoms, 32 k-points, further k-points of its own for the field's response, spin-polarised): 19 min on 32 vCPUs (AMD EPYC).", "Together these used 10 vCPU-hours."]}}